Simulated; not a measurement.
{"formula": "MgCl2", "space_group": "R-3m", "property": "spin–orbit splittings at the band edges", "method": {"name": "r²SCAN with spin–orbit coupling", "program": "dft", "known_error": "In our tests on 11 semiconductors with no atom heavier than tellurium, r²SCAN's split-off energies were typically 5% under the measured ones (in Carrier and Wei, arXiv:cond-mat/0403409), while its gaps are usually too narrow, and its spin splittings have had only one test against measurement (Sakano et al., arXiv:1205.3005)."}, "notes": ["The bands, and so the gap, were made self-consistent with spin–orbit coupling, with no atom moved.", "The crystal has an inversion, which with time reversal keeps every level twofold, so no band's spins are split.", "The remaining notes are on the crystal's structure and ground state.", "The gap of a halide in r²SCAN+rVV10 is typically 25 to 35% too narrow, by our tests."], "values": {"r²SCAN_gap_without_the_coupling_eV": 6.43, "r²SCAN_gap_with_the_coupling_eV": 6.42, "valence_top_at": "Γ", "conduction_bottom_at": "Γ", "valence_spin_splitting_meV": 0, "valence_spin_splitting_coefficient_α_eV_Å": 0, "conduction_spin_splitting_meV": 0, "conduction_spin_splitting_coefficient_α_eV_Å": 0}, "measured": ["Measured: band gap 9.2 eV.", "Measured: band gap 7.5 eV (estimated from Cl K X-ray emission and absorption spectra)."], "structure": {"cell": {"a": 3.624, "c": 17.513}, "sites": [["Mg", "3a", 0, 0, 0], ["Cl", "6c", 0, 0, 0.2553]], "relaxed_in": "r²SCAN+rVV10", "starting_structure": "a calculated one from the Materials Project"}, "ground_state": {"method": "r²SCAN+rVV10", "program": "dft", "energy_above_hull_meV_per_atom": 0, "magnetic_order": "none"}, "notes_on_the_results": {"notes": ["Without the coupling, the valence edge at Γ has three levels within 293 meV. With it, the second pair of levels there lies 260 meV lower than the first, and the third 359 meV lower. The closest fit to one threefold level has a split-off energy of 132 meV. That doesn't count as a value, since unrelated levels can fit an energy so far under their spread by chance.", "Without the coupling, the conduction edge isn't a threefold level that lies clear of the other bands, so it gets no split-off energy."]}, "run_times": {"this_property": ["r²SCAN single point, 2 runs (3 atoms): 5 s (196 k-points) and 6 s (700 k-points) on 4 vCPUs (AMD EPYC).", "r²SCAN single point with band energies, 2 runs (3 atoms, 196 k-points): 5 s (bands at 4 k-points) and 6 s (bands at 98 k-points) on 4 vCPUs (AMD EPYC).", "r²SCAN+SOC single point with band energies (3 atoms, 196 k-points, with a search for the band edges over many further k-points): 8 s on 4 vCPUs (AMD EPYC).", "Together these used 2.0 vCPU-minutes."]}}